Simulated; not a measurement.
{"formula": "Ba2SeF2", "space_group": "I4/mmm", "property": "band gap under pressure", "method": {"name": "r²SCAN+rVV10, from cells of slightly less and more volume with the shape and atoms relaxed, at 0 K", "program": "dft", "known_error": "In our tests of r²SCAN on nine mostly stiff crystals without moments, the gap's dE/d ln V was on average 1.0 eV from the measured one and its dE/dP 7 meV per GPa, though a soft crystal's error per GPa can be many times that."}, "notes": ["The remaining notes are on the crystal's structure and ground state.", "The gap in r²SCAN+rVV10 is typically 20 to 30% too narrow, by our tests."], "values": {"gap_slope_with_pressure_meV_per_GPa": 28.6, "gap_slope_with_log_volume_eV": -1.4, "least_direct_gap_slope_with_log_volume_eV": -1.36, "hydrostatic_bulk_modulus_GPa": 48.9}, "structure": {"cell": {"a": 4.185, "c": 13.693}, "sites": [["Ba", "4e", 0, 0, 0.3646], ["Se", "2a", 0, 0, 0], ["F", "4d", 0, 0.5, 0.25]], "relaxed_in": "r²SCAN+rVV10", "starting_structure": "a calculated one from the Alexandria database"}, "ground_state": {"method": "r²SCAN+rVV10", "program": "dft", "energy_above_hull_meV_per_atom": 15, "band_gap_eV": 3.2, "magnetic_order": "none"}, "notes_on_the_results": {"notes": ["With 2% less and more volume (steps of 0.02 in ln V), and the shape and atoms relaxed, the pressure changes by +1.02 and −0.93 GPa, which is a bulk modulus of 48.9 GPa. Each 1% of volume changes a by 0.33% and c by 0.33%.", "The r²SCAN+rVV10 gap changes by +27 meV when squeezed and by −29 meV when stretched, so dE/d ln V is −1.40 eV and dE/dP is 28.6 meV per GPa.", "The least direct gap changes by +27 meV when squeezed and by −28 meV when stretched, so its dE/d ln V is −1.36 eV and its dE/dP is 27.8 meV per GPa."]}, "run_times": {"this_property": ["r²SCAN+rVV10 relaxation in a fixed cell, 5 runs (5 atoms, 400 k-points): from 9 s (1 step) to 14 s (3 steps) on 4 vCPUs (AMD EPYC), summing to 57 s.", "r²SCAN+rVV10 single point with band energies, 3 runs (5 atoms, 72 k-points, bands at 39 k-points): 7 s each on 4 vCPUs (AMD EPYC), summing to 21 s.", "Together these used 5.2 vCPU-minutes."]}}